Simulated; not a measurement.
{"formula": "RhSiTe", "space_group": "P2_1/c", "property": "Seebeck coefficient against doping and temperature", "of": {"carriers": "electrons"}, "method": {"name": "Boltzmann equation at a constant relaxation time, on HSE06's bands with spin–orbit coupling, as our own script fitted them to its levels and r²SCAN's", "program": "The DFT code and BoltzTraP2 26.3.1", "known_error": "In our tests on 16 doped crystals with gaps under 1 eV in r²SCAN, it missed 66 measured coefficients by 20 μV/K in the median, and nine in ten by under 70."}, "notes": ["BoltzTraP2 interpolated the bands from 594 k-points that symmetry leaves distinct, and misses further points near the edges by about 5 meV.", "Each mass is that of one parabolic band with as many electrons and the same conductivity or Seebeck coefficient. Those are of the electrons alone, and count the undoped crystal's own among them.", "The values without an axis are for grains of all orientations side by side. In so low a symmetry the axes are the conductivity's principal ones, which are found anew at each doping and temperature.", "While one sign of carrier conducts, the coefficient depends on how the relaxation time changes with energy, and not on its length. The second set of values has scattering in proportion to the density of states, which in doped crystals missed measurements by more, nearly always falling short, and sometimes had the wrong sign.", "Doping only moves the Fermi level in the static crystal's bands, which is crude at 10²¹ per cm³. Phonon drag and polarons are left out, and whether the crystal can be so doped or so heated isn't calculated."], "caution": "Some of these results are doubtful; see the notes after them.", "values": {"net_doping_per_cm3": [1e+18, 1e+19, 1e+20, 1e+21], "seebeck_coefficient_microvolt_per_K": {"300 K": [-413, -228, -118, -78], "600 K": [-593, -400, -241, -133], "900 K": [-428, -505, -323, -168]}, "seebeck_coefficient_with_scattering_by_density_of_states_microvolt_per_K": {"300 K": [-336, -150, -26, 5], "600 K": [-448, -254, -87, -11], "900 K": [-439, -342, -160, -42]}, "seebeck_coefficient_by_axis_microvolt_per_K": {"best conducting": {"300 K": [-399, -214, -96, -85], "600 K": [-558, -365, -218, -145], "900 K": [-360, -527, -343, -181]}, "second": {"300 K": [-417, -234, -137, -69], "600 K": [-614, -422, -253, -122], "900 K": [-403, -509, -324, -159]}, "third": {"300 K": [-432, -246, -127, -81], "600 K": [-614, -421, -253, -129], "900 K": [-532, -477, -299, -160]}}, "conductivity_over_relaxation_time_1e18_per_ohm_m_s": {"300 K": [0.063, 0.62, 5.6, 41], "600 K": [0.052, 0.52, 4.8, 37], "900 K": [0.058, 0.41, 3.9, 33]}, "conductivity_over_relaxation_time_by_axis_1e18_per_ohm_m_s": {"best conducting": {"300 K": [0.088, 0.84, 6.5, 46], "600 K": [0.06, 0.58, 5.0, 42], "900 K": [0.063, 0.43, 4.2, 38]}, "second": {"300 K": [0.054, 0.53, 5.2, 45], "600 K": [0.05, 0.49, 4.7, 38], "900 K": [0.058, 0.4, 3.9, 33]}, "third": {"300 K": [0.048, 0.49, 5.1, 31], "600 K": [0.048, 0.48, 4.7, 30], "900 K": [0.054, 0.4, 3.7, 27]}}, "undoped_seebeck_coefficient_microvolt_per_K": {"600 K": 158, "900 K": 127}, "undoped_seebeck_coefficient_with_scattering_by_density_of_states_microvolt_per_K": {"600 K": -430, "900 K": -182}, "undoped_seebeck_coefficient_by_axis_microvolt_per_K": {"best conducting": {"600 K": 315, "900 K": 246}, "second": {"600 K": 256, "900 K": 169}, "third": {"600 K": -279, "900 K": -142}}, "undoped_conductivity_over_relaxation_time_1e18_per_ohm_m_s": {"600 K": 0.00094, "900 K": 0.044}, "undoped_conductivity_over_relaxation_time_by_axis_1e18_per_ohm_m_s": {"best conducting": {"600 K": 0.0012, "900 K": 0.055}, "second": {"600 K": 0.00098, "900 K": 0.047}, "third": {"600 K": 0.00065, "900 K": 0.032}}, "undoped_carriers_of_each_sign_per_cm3": {"600 K": 7800000000000000.0, "900 K": 4.5e+17}, "fermi_level_above_the_conduction_band_bottom_eV": {"300 K": [-0.05, 0.01, 0.12, 0.27], "600 K": [-0.19, -0.07, 0.07, 0.25], "900 K": [-0.36, -0.2, -0.01, 0.21]}, "conductivity_mass_in_electron_masses": {"300 K": [0.45, 0.45, 0.5, 0.69], "600 K": [0.54, 0.54, 0.59, 0.76], "900 K": [0.68, 0.69, 0.71, 0.86]}, "seebeck_mass_in_electron_masses": {"300 K": [0.53, 0.57, 0.95, 2.7], "600 K": [1.1, 1.1, 1.5, 2.6], "900 K": [1.7, 1.8, 1.9, 2.4]}, "highest_power_factor_over_relaxation_time_1e10_W_per_m_K2_s": {"300 K": 25, "600 K": 65, "900 K": 92}, "doping_at_that_power_factor_per_cm3": {"300 K": 1e+21, "600 K": 1e+21, "900 K": 1e+21}, "seebeck_coefficient_at_that_power_factor_microvolt_per_K": {"300 K": -78, "600 K": -133, "900 K": -168}, "with_a_coefficient_of_at_least_100_microvolt_per_K": {"highest_power_factor_over_relaxation_time_1e10_W_per_m_K2_s": {"300 K": 17}, "doping_at_that_power_factor_per_cm3": {"300 K": 3e+20}, "seebeck_coefficient_at_that_power_factor_microvolt_per_K": {"300 K": -100}}, "gap_of_these_bands_eV": 0.95}, "structure": {"cell": {"a": 6.38, "b": 6.286, "c": 6.354, "beta": 114.82}, "sites": [["Rh", "4e", 0.2111, 0.0149, 0.2091], ["Si", "4e", 0.142, 0.1475, 0.8341], ["Te", "4e", 0.3395, 0.6193, 0.147]], "relaxed_in": "r²SCAN", "starting_structure": "a calculated one from the Alexandria database"}, "ground_state": {"method": "r²SCAN", "program": "dft", "energy_above_hull_meV_per_atom": 18, "magnetic_order": "none"}, "notes_on_the_results": {"notes": ["The bands are r²SCAN's, corrected by a fit to HSE06's own levels at 51 k-points. Near the edges the fit misses a point that is left out of it by about 5 meV, on average.", "The bands have a gap of 0.95 eV, against a gap of 0.64 eV in r²SCAN with spin–orbit coupling. HSE06 was made self-consistent on a thin k-mesh, which can widen a narrow gap by about 0.05 eV.", "Within 0.3 eV of their bottom, the conduction bands have minima at the zone-boundary point k = (0.5, 0.5, −0.5) (one valley), at the zone-boundary point k = (0.5, 0.5, −0.5) (one valley, 0.08 eV higher), at a point near k = (0.03, 0.42, −0.39) (4 valleys, 0.17 eV higher), at a point near k = (0.17, 0.5, 0.25) (2 valleys, 0.27 eV higher) and further off at other points. Here k is in the reciprocal axes of the conventional cell. Valleys with a barrier of under 15 meV between them count as one.", "The undoped crystal's own electrons and holes change the coefficient by 10 μV/K or more up to 10¹⁸ per cm³ at 900 K, and the second set's often at heavier doping and lower temperature too. Those values hang on the gap, and on giving electrons and holes the same relaxation time.", "The undoped values hang on the gap, and the coefficient above all on the assumption that electrons and holes have the same relaxation time. At 600 and 900 K the two sets disagree even in its sign, so the bands alone don't settle it. At 600 K they hold only for a perfect crystal, since a real one's defects can outnumber so few carriers. At 300 K the gap is too wide for the sums to give them.", "The highest power factor is sought among the dopings of 10¹⁷ to 10²¹ per cm³ that give the coefficient the carriers' own sign, and leave the Fermi level within 0.5 eV of the gap. At 300, 600 and 900 K it is still rising at one of those limits. At 300 K its coefficient is under 100 μV/K in size, so the carriers' own conduction of heat would leave a poor thermoelectric.", "The remaining notes are on the crystal's structure and ground state.", "Another structure of this formula, one built by analogy in space group Pbca, lies 8 meV per atom below the crystal.", "Without spin–orbit coupling, a narrow gap in r²SCAN of a compound of Sb, Te, Hg or Tl can be too wide as well as too narrow."]}, "run_times": {"this_property": ["r²SCAN+SOC single point with band energies, 11 runs (12 atoms, 96 k-points): from 8 s (bands at 8 k-points) to 60 s (bands at 99 k-points) on 16 vCPUs, summing to 4.8 min.", "Gaussian-process model of a hybrid's correction to the bands, 4 runs: 2 s each on 4 vCPUs (Intel Xeon), summing to 8 s.", "HSE06+SOC single point with band energies, 4 runs (12 atoms, 20 k-points, light settings): from 75 s to 3.6 min (both of those: bands at 12 k-points) on 16 vCPUs, summing to 9.1 min.", "BoltzTraP2, band interpolation and Boltzmann transport (12 atoms, 9 bands, 594 irreducible k-points): 28 s on 4 vCPUs (Intel Xeon).", "BoltzTraP2, band interpolation and search for valleys (12 atoms, 9 bands, 594 irreducible k-points): 23 s on 4 vCPUs (Intel Xeon).", "Together these used 3.8 vCPU-hours."]}}